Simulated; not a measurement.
{"formula": "Ba2ZrO4", "space_group": "I4/mmm", "property": "point defect", "of": {"defect": "Zr on Ba's site"}, "method": {"name": "r²SCAN supercell at one k-point, searched from several starting structures in PBEsol, corrected for its size, and set against HSE06's band edges", "program": "VASP 6.6.1, with our DFT code for the band edges and the permittivity, and pydefect 0.10.1 for the correction", "known_error": "This sort of defect wasn't checked systematically, but donors' levels deeper than 0.1 eV were 0.4 eV from measured ones on average, and anion vacancies' 0.6 eV; formation energies were 0.5 eV off for Schottky and Frenkel pairs, nearly all in halides, and a like calculation of neutral oxygen vacancies was 0.8 eV off."}, "notes": ["Charges from +2 to 0 were calculated, in a supercell of 63 atoms whose images lie 11.2 Å apart. There, at one mean-value k-point, away from Γ, VASP relaxed ten defect structures with PBEsol, and then, with r²SCAN, the best at each charge that the defect held. A relaxation stops, often at its first step in the second functional, once it is predicted to gain under 4 meV more in the first or 8 meV in the second, and that gain is counted. One that runs out of steps may have up to 50 meV left. The size correction (after Kumagai and Oba) uses a static permittivity of 20 to 44 by axis.", "The remaining notes are on the crystal's structure and ground state.", "The gap in r²SCAN is typically 20 to 30% too narrow, by our tests."], "caution": "Some of these results are doubtful; see the notes after them.", "structure": {"cell": {"a": 4.196, "c": 13.474}, "sites": [["Ba", "4e", 0, 0, 0.3527], ["Zr", "2a", 0, 0, 0], ["O", "4c", 0, 0.5, 0], ["O", "4e", 0, 0, 0.1572]], "relaxed_in": "r²SCAN", "starting_structure": "a calculated one from the Materials Project"}, "values": {"host_band_gap_eV": 4.6, "stable_charges": [2, 1, 0], "further_charges_may_be_stable": true, "transition_levels": [{"charges": "+2/+1", "above_valence_band_eV": 4.26, "below_conduction_band_eV": 0.34}, {"charges": "+1/0", "above_valence_band_eV": 4.48, "below_conduction_band_eV": 0.12}], "formation_energy_with_fermi_level_at_valence_band_top_eV": {"+2": -4.87, "+1": -0.6, "0": 3.88}, "formation_energy_with_fermi_level_in_mid_gap_eV": -0.26, "growth_for_these_energies": {"favours_the_defect": "most", "chemical_potentials_from_elements_at_0_K_eV": {"Zr": -1.07, "Ba": 0.0}, "in_equilibrium_with": ["elemental Ba", "solid Ba₃Zr₂O₇ from the Materials Project"]}, "opposite_growth": {"chemical_potentials_from_elements_at_0_K_eV": {"Zr": -10.42, "Ba": -4.42}, "in_equilibrium_with": ["O₂ gas at 1000 K and 1 bar", "solid BaO from the Materials Project"], "adds_to_formation_energy_eV": 4.94}, "unpaired_electrons": {"+2": 0, "+1": 1, "0": 0}, "capture_of_a_carrier": {"charge_before": 1, "captures": "hole", "zero_phonon_line_eV": 4.26, "relaxation_energy_eV": 1.78, "mean_phonon_energy_meV": 36, "huang_rhys_factor": null, "classical_barrier_to_nonradiative_capture_eV": 0.87, "emission_peak_if_radiative_eV": 2.48, "emission_width_at_300_K_eV": 0.77}}, "ground_state": {"method": "r²SCAN", "program": "our DFT code", "energy_above_hull_meV_per_atom": 0, "magnetic_order": "none"}, "notes_on_the_results": {"notes": ["Aligned by the mean electrostatic potential, HSE06's valence-band top lies 0.74 eV below r²SCAN's, and its conduction-band bottom 0.24 eV above r²SCAN's, whose gap is 3.63 eV with the supercell's settings. Unless it is said below, a deep level stays put while those edges move, so its depth changes by that edge's shift.", "At a charge of +2, it has 5 O at 1.98 to 2.18 Å, where Ba had 9 O at 2.63 to 2.97 Å, and lies 0.3 Å off the site, and 4 O atoms have moved 0.8 Å towards the defect's site. At a charge of +1, with one unpaired electron and 77% of the atoms' spin on one Zr, it has 4 O at 2.02 to 2.31 Å, where Ba had 9 O at 2.63 to 2.97 Å, and lies 0.9 Å off the site. At a charge of 0, it has 4 O at 2.06 to 2.34 Å, where Ba had 9 O at 2.63 to 2.97 Å, and lies 1.0 Å off the site.", "At a charge of +1 the defect can capture a hole from the valence-band top, which frees 4.26 eV. The atoms then move, by 12.3 amu^½ Å in mass-weighted distance, and give 1.78 eV to phonons, so the emission peaks at 2.48 eV. Of that relaxation, 0.35 eV is the correction for the cell's size, mostly for the ions' polarisation beyond it. The motion and its forces are only those within the cell. By the forces that set off that motion, the phonons' mean energy is 36 meV, and so the Huang–Rhys factor is 49. That makes the band 0.60 eV wide at half its height in the cold, and 0.77 eV at 300 K. The two states' parabolas cross 0.87 eV up, which is the classical barrier to capture without light. Any error in HSE06's gap passes into these energies. Stiff modes rule the phonons' mean energy, and far softer ones the atoms' motion, so that Huang–Rhys factor can't be trusted. The hole is taken from its band's edge, though by this method it first traps itself in this crystal, by 0.50 eV, which would lower the zero-phonon line by as much. In our tests in GaN, this method's emission peaks were 0.15 to 0.9 eV too low.", "Where Zr has a partly filled d or f shell, its levels are less sure, since r²SCAN misplaces such a shell. No run was made at a negative charge, since the search stops where PBEsol shows no level of the defect's own for more electrons, so such a state isn't ruled out.", "O₂ is taken as no richer than at 1000 K and 1 bar, and all else is at 0 K. With the Fermi level less than 2.43 eV above the valence-band top its energy is below zero, so it would form until it had pushed the Fermi level back.", "The charge +1 is stable by only 0.11 eV, which is within this method's error, so it may not be stable at all. Places off the site weren't searched at a charge of +2, and so small an ion may lie lower at one. Only the nearest neighbours are listed, so longer bonds may be left out. HSE06 often makes so wide a gap too narrow, by a few tenths of an eV or, in the widest, by over 2 eV, so levels may lie further from one edge or both than is given, and one just inside the true gap may be missed. The edges' error also passes into the formation energies of charged states, and of those with a shallow or localised carrier."]}, "run_times": {"this_property": ["Our DFT code, r²SCAN single point (7 atoms, 72 k-points): 6 s on 4 vCPUs (AMD EPYC).", "Our DFT code, HSE06 single point with band energies (7 atoms, 75 k-points, bands at 3 k-points): 19 s on 16 vCPUs (AMD EPYC).", "Our DFT code, r²SCAN single point with band energies (7 atoms, 147 k-points, bands at 4 k-points): 6 s on 4 vCPUs (AMD EPYC).", "Our DFT code, r²SCAN DFPT Γ-point phonons, permittivity and Born charges with their ground state (7 atoms, 72 k-points, 72-point k-mesh for the density and further k-points of its own for the field's response): 48 s on 4 vCPUs (Intel Xeon Platinum 8259CL).", "pydefect, finite-size charge corrections, 14 runs: 2 to 4 s each on 4 vCPUs (AMD EPYC), summing to 37 s.", "Its runs, timed or not, include those on the perfect crystal, and any on an element, but not those behind its hull of competing phases."]}}